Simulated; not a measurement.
{"formula": "La3AgGeS7", "space_group": "P6_3", "property": "electronic permittivity and Born charges", "method": {"name": "HSE06 perturbation theory, with the ions held, on the structure from r²SCAN", "program": "dft", "known_error": "In our tests of HSE06 on 19 crystals without moments, the electronic permittivity was typically 2% from the measured one, and at worst 35% too low."}, "notes": ["Those differ slightly, which adds to the error of any difference between the runs, and can by itself fail a check.", "The indices and the reflectance, at normal incidence, hold well below the gap and above the vibrations, and the polarisability is by Clausius and Mossotti's relation. A single permittivity is a mean over directions, and the single index and the reflectance follow from the mean electronic permittivity. The principal indices are listed lowest first, and the birefringence is their spread.", "Tensors have x along a and y in the plane of a and b, and a Born tensor is that of the atom at its site's listed position, with a row for each direction of the field. An element's sites are numbered in the structure's order.", "The structure's stability wasn't tested in HSE06.", "The remaining notes are on the crystal's structure and ground state.", "r²SCAN puts Cu's and Ag's filled d levels too high, so such a compound's gap is typically 0.6 to 1.1 eV too narrow, and can close."], "caution": "Some of these results are doubtful; see the notes after them.", "structure": {"cell": {"a": 10.502, "c": 5.877}, "sites": [["Ag", "2a", 0, 0, 0], ["La", "6c", 0.1238, 0.359, 0.0424], ["Ge", "2b", "1/3", "2/3", 0.6284], ["S", "2b", "1/3", "2/3", 0.2566], ["S", "6c", 0.0908, 0.2646, 0.5275], ["S", "6c", 0.1114, 0.5892, 0.7787]], "relaxed_in": "r²SCAN", "starting_structure": "a calculated one from the Materials Project"}, "values": {"electronic_permittivity": 6.31, "refractive_index": 2.51, "principal_refractive_indices": [2.508, 2.515, 2.515], "birefringence": 0.006, "reflectance_below_the_gap": 0.185, "electronic_polarisability_Å3_per_formula_unit": 42.8, "electronic_permittivity_tensor": [[6.32, 0, 0], [0, 6.32, 0], [0, 0, 6.29]], "born_charges_e": [{"site": "Ag", "mean": 0.55, "tensor": [[0.52, -0.01, 0], [0.01, 0.52, 0], [0, 0, 0.62]]}, {"site": "La", "mean": 4.16, "tensor": [[3.59, -0.12, -0.4], [-0.04, 4.82, -0.57], [-0.25, -0.11, 4.07]]}, {"site": "Ge", "mean": 2.93, "tensor": [[2.75, 0.19, 0], [-0.19, 2.75, 0], [0, 0, 3.28]]}, {"site": "S1", "mean": -2.1, "tensor": [[-1.88, -0.04, 0], [0.04, -1.88, 0], [0, 0, -2.54]]}, {"site": "S2", "mean": -2.44, "tensor": [[-2.8, -0.15, -0.08], [-0.27, -1.74, 0.11], [0.02, 0.11, -2.78]]}, {"site": "S3", "mean": -2.18, "tensor": [[-2.56, 0.13, -0.13], [0.25, -2.24, 0.22], [-0.21, 0.17, -1.74]]}]}, "ground_state": {"method": "r²SCAN", "program": "dft", "energy_above_hull_meV_per_atom": 0, "magnetic_order": "none"}, "notes_on_the_results": {"notes": ["The field's k-mesh was a little too coarse. So HSE06's response is corrected by two thirds of the change that r²SCAN shows from that mesh to a converged one, since HSE06's electronic permittivity changed by about that share in our tests. Uncorrected, the mean electronic permittivity is 6.24."]}, "run_times": {"this_property": ["HSE06 single point (24 atoms, 12 k-points): 29 s on 16 vCPUs (AMD EPYC).", "HSE06 DFPT permittivity and Born charges with their ground state (24 atoms, 12 k-points): 14 min on 32 vCPUs (AMD EPYC).", "r²SCAN DFPT permittivity and Born charges with their ground state (24 atoms, 12 k-points): 92 s on 16 vCPUs (AMD EPYC).", "r²SCAN DFPT permittivity and Born charges with their ground state (24 atoms, 45 k-points, further k-points of its own for the field's response): 66 s on 16 vCPUs (AMD EPYC).", "Together these used 8.1 vCPU-hours."]}}